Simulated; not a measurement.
{"formula": "SrGe(PO4)2", "space_group": "C2/m", "property": "pair of antisites", "of": {"defect": "Ge and Sr on each other's sites", "charge": 0}, "method": {"name": "r²SCAN supercell, relaxed in a fixed cell", "program": "dft", "known_error": "It wasn't checked against measurement; in our tests larger cells changed it by up to 0.52 eV, and may change it by more where the two atoms aren't neighbours or leave their sites."}, "notes": ["Only the neutral defect was calculated, though in a crystal with a gap a charged one may cost less.", "The remaining notes are on the crystal's structure and ground state.", "A measured crystal that otherwise matches it is reported with a distortion to a lower symmetry, which the calculated one lacks.", "The gap in r²SCAN is typically 20 to 30% too narrow, by our tests."], "structure": {"cell": {"a": 7.851, "b": 5.091, "c": 7.35, "beta": 94.3}, "sites": [["Sr", "2a", 0, 0, 0], ["Ge", "2c", 0, 0, 0.5], ["P", "4i", 0.368, 0, 0.7067], ["O", "4i", 0.2318, 0, 0.5476], ["O", "4i", 0.3088, 0, 0.8971], ["O", "8j", 0.0183, 0.252, 0.3131]], "relaxed_in": "r²SCAN", "starting_structure": "a calculated one from the Materials Project"}, "values": {"energy_to_exchange_two_nearby_atoms_eV": null}, "ground_state": {"method": "r²SCAN", "program": "dft", "energy_above_hull_meV_per_atom": 0, "magnetic_order": "none"}, "notes_on_the_results": {"notes": ["Its energy isn't settled. With both atoms back on their own sites, the supercell doesn't return to the crystal's state, but stays 6.55 eV above it. In a supercell of 96 atoms that repeats every 10.3 Å, the calculation gave 6.22 eV for the exchange of Ge–Sr (3.67 Å). Relaxed again without the swap, the supercell stays 6.55 eV above the undistorted crystal, so the swap is set against the undistorted one, with only 0.05 eV taken off for that. A lone swap's energy in this crystal may be very different, so nothing here counts as a value. A learned potential (PET-OMat) gave DFT its first guess."]}, "run_times": {"this_property": ["The learned potential PET-OMat, relaxations of a supercell with an antisite pair (96 atoms, 1 defect position): 2.4 min on 16 vCPUs (Intel Xeon).", "r²SCAN relaxation in a fixed cell, 2 runs (96 atoms, 6 k-points): 81 s (16 steps) and 85 s (14 steps) on 16 vCPUs (Intel Xeon).", "r²SCAN single point, 4 runs (96 atoms): from 33 s (16 k-points) to 51 s (6 k-points, spin-polarised) on 16 vCPUs, summing to 3.0 min.", "r²SCAN single point, 2 runs (12 atoms): 9 s (48 k-points) and 15 s (128 k-points) on 4 vCPUs (Intel Xeon).", "Together these used 2.2 vCPU-hours.", "Its runs, timed or not, include those on the perfect crystal."]}}